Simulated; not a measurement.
{"formula": "PtS2", "space_group": "P6_3mc", "property": "one free layer's structure and bands, and the energy to peel it off the crystal", "method": {"name": "r²SCAN+rVV10, with HSE06 for the gap that is marked so", "program": "dft", "known_error": "In our tests its exfoliation energies lay within the wide scatter of measurements for three crystals and 35% under the one measurement for a fourth, the gaps of 11 monolayers were on average a fifth narrower than tunnelling spectra give on a substrate (which itself narrows them), and the ionisation energies of three dichalcogenides were within 0.15 eV of the usual values on a substrate, so that with the narrow gaps their affinities came out 0.4 to 0.6 eV too large, while wide-gap BN's ionisation energy was 1.5 eV too small. Those tests were all without HSE06."}, "notes": ["The layer's other figures leave out spin–orbit coupling.", "The shortest contact between the crystal's layers is S–S.", "The layer was relaxed with about 14 Å of vacuum between its images, keeping its symmetry, and wasn't tested for distortions or unstable vibrations. Its cell is converged to about 0.3% by its stress, with any steps made between relaxations in fixed cells.", "The space group and the ground state are the bulk crystal's, as are the sizes of the errors in the later notes, though their warnings about the method hold for the layer too."], "caution": "Some of these results are doubtful; see the notes after them.", "structure": {"free_layer": {"layer_group_in_its_standard_setting": "p-3m1", "cell": {"a": 3.523, "b": 3.523, "gamma": 120.0}, "columns": ["element", "x", "y", "height_Å"], "atoms": [["Pt", 0.0, 0.0, 0.0], ["S", 0.6667, 0.3333, -1.246], ["S", 0.3333, 0.6667, 1.246]], "relaxed_in": "r²SCAN+rVV10"}, "bulk_crystal": {"cell": {"a": 3.538, "c": 10.69}, "sites": [["Pt", "2b", "1/3", "2/3", 0], ["S", "2a", 0, 0, 0.1159], ["S", "2b", "1/3", "2/3", 0.3845]], "relaxed_in": "r²SCAN+rVV10", "starting_structure": "a calculated one from the Open Quantum Materials Database"}}, "values": {"exfoliation_energy_meV_per_Å2": 21.0, "exfoliation_energy_meV_per_atom": 76, "layer_band_gap_eV": 2.06, "layer_gap_is_direct": false, "layer_least_direct_gap_eV": 2.19, "layer_valence_top_at": "a point 0.5 of the way from Γ to K", "layer_conduction_bottom_at": "a point 0.5 of the way from Γ to M", "layer_band_gap_hse06_eV": 2.7, "layer_band_gap_with_spin_orbit_eV": 2.01, "layer_ionisation_energy_eV": 6.68, "layer_electron_affinity_eV": 4.62, "layer_magnetic_order": "none", "layer_thickness_between_outermost_nuclei_Å": 2.49, "layer_strain_when_freed_percent": -0.4, "layer_spacing_in_the_crystal_Å": 5.35, "shortest_contact_between_layers_Å": 3.52}, "ground_state": {"method": "r²SCAN+rVV10", "program": "dft", "energy_above_hull_meV_per_atom": 0, "magnetic_order": "none"}, "notes_on_the_results": {"notes": ["Where the edges lie is less sure than the gap, since other valleys may come close.", "In HSE06, by the DFT code, at the same positions and without spin–orbit coupling, the layer's gap is 2.70 eV, indirect by 0.17 eV. The crystal's gap in HSE06 is 1.56 eV.", "In the DFT code's r²SCAN+rVV10, the layer's gap is 2.01 eV with spin–orbit coupling and 2.06 eV without.", "The remaining notes are on the crystal's structure and ground state.", "At its size, the gap in r²SCAN+rVV10 is typically 20 to 40% too narrow, by our tests, and can be under half the real one."]}, "run_times": {"this_property": ["r²SCAN+rVV10 single point, 5 runs: from 5 s (3 atoms, 36 k-points, cell with vacuum) to 15 s (6 atoms, 147 k-points) on 4 vCPUs (AMD EPYC), summing to 42 s.", "r²SCAN+rVV10 relaxation in a fixed cell, 3 runs (3 atoms, 49 k-points, cell with vacuum): from 7 s (3 steps) to 8 s (4 steps) on 4 vCPUs (AMD EPYC), summing to 22 s.", "r²SCAN+rVV10 single point with band energies, 8 runs (3 atoms, 49 k-points, cell with vacuum): from 5 s (bands at 7 k-points) to 9 s (bands at 40 k-points) on 4 vCPUs (AMD EPYC), summing to 58 s.", "HSE06 single point with band energies, 2 runs: 13 s (3 atoms, 98 k-points, bands at 7 k-points, cell with vacuum) and 21 s (6 atoms, 192 k-points, bands at 4 k-points) on 16 vCPUs (AMD EPYC).", "r²SCAN+rVV10+SOC single point with band energies (3 atoms, 36 k-points, bands at 14 k-points, cell with vacuum): 11 s on 4 vCPUs (AMD EPYC).", "Together these used 18 vCPU-minutes."]}}